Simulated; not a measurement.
{"formula": "Hg3PaS2Cl6", "space_group": "C2/m", "property": "band gap", "method": {"name": "HSE06, without phonons or spin–orbit coupling", "program": "dft", "known_error": "We have no test on such magnets, and in our tests on four magnetic dioxides of actinides HSE06 missed the measured gap by 0.3 eV on average."}, "notes": ["The least direct gap is taken within one spin.", "HSE06 with spin–orbit coupling isn't set up here for magnets.", "Spin–orbit coupling, which is left out, splits a partly filled f shell, and may change this gap markedly.", "Coordinates of k are in the reciprocal axes of the conventional cell.", "The remaining notes are on the crystal's structure and ground state.", "Few compounds of Pa have been made, so a missing competing phase is likelier than usual.", "A partly filled 5f shell has several states in r²SCAN, and a calculation can end in one that is up to 0.1 eV per atom above the lowest, with another gap and another ranking of the magnetic orders.", "r²SCAN+rVV10 can give a metal moments that are too large, or that the real one lacks, and can choose the wrong order."], "caution": "The crystal's structure or ground state is in some doubt; see the notes after the results.", "structure": {"cell": {"a": 14.992, "b": 7.505, "c": 6.471, "beta": 114.77}, "sites": [["Hg", "2a", 0, 0, 0], ["Hg", "4e", 0.25, 0.25, 0], ["Pa", "2d", 0, 0.5, 0.5], ["S", "4i", 0.1757, 0, 0.1075], ["Cl", "4i", 0.4049, 0, 0.0465], ["Cl", "8j", 0.1153, 0.2463, 0.4756]], "relaxed_in": "r²SCAN+rVV10", "starting_structure": "a calculated one from the Alexandria database"}, "values": {"band_gap_eV": 1.05, "gap_type": "indirect, but nearly direct", "valence_top_at": "zone-boundary point k = (1, 0, 0)", "conduction_bottom_at": "Γ", "least_direct_gap_eV": 1.06, "least_direct_gap_at": "Γ", "band_gap_with_spin_orbit_eV": null, "sizes_of_the_largest_moments_within_atomic_spheres_μB": {"Pa": 0.9}}, "ground_state": {"method": "r²SCAN+rVV10", "program": "dft", "energy_above_hull_meV_per_atom": 55, "band_gap_eV": 0.0, "band_gap_with_spin_orbit_eV": 0.0, "magnetic_order": "ferromagnetic", "kind_of_order_is_decided_in_this_method": false}, "notes_on_the_results": {"notes": ["Both edges belong to the majority spin.", "The structure was relaxed as a metal's, since r²SCAN+rVV10 leaves it no gap.", "The remaining notes are on the crystal's structure and ground state.", "The crystal's relaxation moved far from the starting structure.", "The crystal's strongest bonds, judged by their lengths, formed layers before its relaxation, and now form a three-dimensional network.", "The ground state's moments on protactinium are the spins alone, without the orbital moments that spin–orbit coupling brings. The real moments on protactinium, and their order, may be quite different, or they may vanish.", "The magnetic order is undecided, since the lowest states are too close to rank with confidence.", "The ground state's Fermi level lies about 0.3 eV above a gap of about 2.1 eV, with 1 electron between them for every 12 atoms. r²SCAN puts the filled 5f levels of protactinium too high and the empty ones too low, which can close a gap, and then makes its magnetic order unreliable. Such salts are usually insulators, so the real crystal may well have a gap."]}, "run_times": {"this_property": ["HSE06 single point with band energies, 2 runs (12 atoms, 48 k-points, bands at 5 k-points, spin-polarised): 11 to 12 min each on 16 vCPUs (Intel Xeon).", "HSE06 single point with band energies (12 atoms, 48 k-points, bands at 5 k-points, spin-polarised): 5.1 min on 32 vCPUs (Intel Xeon).", "PBEsol+U single point, 2 runs (12 atoms, 8 k-points, spin-polarised): 17 to 65 s each on 4 vCPUs (Intel Xeon).", "PBEsol+U search for the lowest filling of the orbitals (12 atoms, 8 k-points, spin-polarised, light settings): 56 s on 4 vCPUs (Intel Xeon).", "Together these used 9.1 vCPU-hours."]}}